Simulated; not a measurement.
{"series": "The resistance of the (433) twin boundary in C11b conductors", "what_changes": "the conductor, and with it any crystal structure and the boundary's lowest form, such as which element lies on its plane", "about": "These values are gathered from the members' own records, and the series may have further members that aren't given here. A pair of members is compared in the methods that have both. The methods disagree on it if two put it in opposite orders, each by more than any stated margin, and it's otherwise too close to tell if one is within that margin. Signs are counted likewise. A percentage is null where the mean size is within the margin. Agreement between methods doesn't show that they're right.", "quantities": [{"quantity": "the specific resistance at 300 K, in fΩ m²", "methods_and_checks": [{"for": ["MoSi2 (C11b)"], "about": "Landauer transmission from plane-wave DFT, in r²SCAN, PBEsol and LAK (the meta-GGA of Lebeda, Aschebrock and Kümmel), across one flat, ordered boundary that r²SCAN relaxed from potentials' proposals. The resistance leaves out the perfect crystals' ballistic one. We found no usable measurement of the resistance of a boundary or fault in such a compound. On elemental metals' clean boundaries this method missed its lab check, as in earlier studies, since real polycrystals resisted up to several times as much."}, {"for": ["WSi2 (C11b)"], "about": "Landauer transmission from plane-wave DFT, in r²SCAN, PBEsol, LAK (the meta-GGA of Lebeda, Aschebrock and Kümmel) and PBEsol+SOC (with spin–orbit coupling), across one flat, ordered boundary that r²SCAN relaxed from potentials' proposals. The resistance leaves out the perfect crystals' ballistic one. We found no usable measurement of the resistance of a boundary or fault in such a compound. On elemental metals' clean boundaries this method missed its lab check, as in earlier studies, since real polycrystals resisted up to several times as much."}], "members": [{"member": "MoSi2 (C11b)", "note": "In r²SCAN, PBEsol and LAK: a crystal has few channels. ", "r²SCAN": 15.8, "PBEsol": 15.0, "LAK": 17.2}, {"member": "WSi2 (C11b)", "note": "In r²SCAN, PBEsol, LAK and PBEsol+SOC: a crystal has few channels. ", "r²SCAN": 15.5, "PBEsol": 14.8, "LAK": 15.7, "PBEsol+SOC": 14.7}], "agreement": {"margin": 0.02, "all methods": {"on_each_member's_sign": {"agree": 2, "disagree": 0}, "on_each_pair's_order": {"agree": 1, "disagree": 0}}, "PBEsol against r²SCAN": {"on_each_member's_sign": {"agree": 2, "disagree": 0}, "on_each_pair's_order": {"agree": 1, "disagree": 0}, "mean_difference": -0.75, "mean_absolute_difference_as_percent_of_the_mean_size": 4.8, "mean_absolute_difference_in_changes_between_members_as_percent_of_their_mean_size": 33.3}, "LAK against r²SCAN": {"on_each_member's_sign": {"agree": 2, "disagree": 0}, "on_each_pair's_order": {"agree": 1, "disagree": 0}, "mean_difference": 0.8, "mean_absolute_difference_as_percent_of_the_mean_size": 5.1, "mean_absolute_difference_in_changes_between_members_as_percent_of_their_mean_size": 400.0}}}]}